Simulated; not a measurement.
{"formula": "Bi2InS4Cl", "space_group": "C2/m", "property": "lattice thermal conductivity", "of": {"temperature_K": 300}, "method": {"name": "the phonons' Boltzmann equation with three-phonon, four-phonon and isotope scattering, and wave-like tunnelling between branches, on forces from r²SCAN+rVV10", "program": "The DFT code, phono3py 4.13 and FourPhonon 1.3, with our own scripts for the force constants", "known_error": "In our test of r²SCAN+rVV10 near 300 K on 14 crystals of layers or chains, and none of molecules, it was typically a factor of 1.4 from the measured value, and mostly too high."}, "notes": ["The crystal is taken as perfectly ordered, and any mixing of its elements on one kind of site, as in a solid solution, would usually lower the conductivity, and greatly if their masses differ widely.", "The conductivity is a mean over directions, for the perfect lattice as it is at 0 K, whether or not that survives to this temperature.", "The force constants were fitted to the forces in 178 randomly displaced supercells, with Born charges found by perturbation theory with r²SCAN.", "The strongest bonds set the cubic forces' share, which says little of a loosely held atom.", "The carriers' medians are weighted by the heat that each mode carries, and that of the free path needn't be the product of the other two. These medians follow whichever modes still carry the heat, so more scattering can raise them.", "Branches are counted from the lowest at each wavevector.", "The phonons' mesh has 1,190 wavevectors, and a listed mode's share of the heat is that of all its equivalent wavevectors together. The modes nearest Γ also stand for the longer waves that the mesh misses, so their shares, and those of the lowest frequencies, depend on the mesh. The four-phonon rates are sampled at random, so the lifetime and share of a mode that is scattered mostly that way can be far off.", "Tunnelling between branches is in the conductivity, and is left out of the shares of the heat and of the medians.", "Wavevectors q are in the reciprocal axes of the conventional cell.", "The vibrations are calculated without spin–orbit coupling, which can shift them with such heavy atoms.", "The remaining notes are on the crystal's structure and ground state.", "Without spin–orbit coupling, the gap in r²SCAN+rVV10 of a compound of Pb, Bi or Po can be far wider than the real one, as it is in PbTe and Bi₂Te₃.", "With spin–orbit coupling a gap in r²SCAN+rVV10 is usually too narrow, so it needn't be nearer the real one than the gap without."], "caution": "Some of these results are doubtful; see the notes after them.", "values": {"conductivity_W_per_m_K": 1.3, "conductivity_by_axis_W_per_m_K": {"a": null, "b": 1.9, "c": null}, "principal_conductivities_W_per_m_K": [null, null, 1.9], "isotopically_pure_conductivity_W_per_m_K": 1.3, "conductivity_in_100_nm_grains_W_per_m_K": 1.1, "frequency_below_which_heat_is_carried_in_100_nm_grains_cm-1": {"50%": 53, "90%": 194}, "percent_of_heat_by_the_lowest_three_branches_in_100_nm_grains": 45, "lattice_thermal_diffusivity_mm2_per_s": 0.77, "isochoric_heat_capacity_MJ_per_m3_K": 1.67, "heat_carriers": {"median_free_path_nm": 7.6, "median_speed_km_per_s": 1.7, "median_lifetime_ps": 5.2, "percent_of_heat_capacity_that_carries_half_the_heat": 1.6}, "frequency_below_which_heat_is_carried_cm-1": {"50%": 43, "90%": 175}, "percent_of_heat_by_frequency_cm-1": {"0 to 25": 30, "25 to 50": 27, "50 to 75": 15, "75 to 100": 10, "100 to 125": 4, "125 to 150": 3, "150 to 175": 1, "175 to 200": 3, "200 to 225": 3, "over 225": 5}, "percent_of_heat_by_branch": {"1": 14, "2": 18, "3": 23, "4": 8, "5": 7, "6": 4, "7 to 24": 26}, "modes_that_carry_the_most_heat": [{"branch": 3, "at": "q = (0, 1/17, 0)", "equivalent_wavevectors": 2, "frequency_cm-1": 22, "speed_km_per_s": 4.2, "lifetime_ps": 32, "percent_of_heat": 3.2}, {"branch": 3, "at": "q = (1/5, 0, 0)", "equivalent_wavevectors": 2, "frequency_cm-1": 24, "speed_km_per_s": 4.0, "lifetime_ps": 26, "percent_of_heat": 2.8}, {"branch": 3, "at": "q = (0, 0, 1/7)", "equivalent_wavevectors": 2, "frequency_cm-1": 24, "speed_km_per_s": 4.0, "lifetime_ps": 21, "percent_of_heat": 2.3}, {"branch": 2, "at": "q = (1/5, 1/17, −1/7)", "equivalent_wavevectors": 4, "frequency_cm-1": 18, "speed_km_per_s": 2.1, "lifetime_ps": 48, "percent_of_heat": 2.2}, {"branch": 3, "at": "q = (0, 1/17, 1/7)", "equivalent_wavevectors": 4, "frequency_cm-1": 31, "speed_km_per_s": 3.8, "lifetime_ps": 13, "percent_of_heat": 2.0}, {"branch": 1, "at": "q = (1/5, 0, −1/7)", "equivalent_wavevectors": 2, "frequency_cm-1": 11, "speed_km_per_s": 1.9, "lifetime_ps": 67, "percent_of_heat": 1.7}, {"branch": 3, "at": "q = (1/5, 0, −1/7)", "equivalent_wavevectors": 2, "frequency_cm-1": 20, "speed_km_per_s": 3.2, "lifetime_ps": 25, "percent_of_heat": 1.7}, {"branch": 3, "at": "q = (1/5, 1/17, 0)", "equivalent_wavevectors": 4, "frequency_cm-1": 32, "speed_km_per_s": 3.7, "lifetime_ps": 9.4, "percent_of_heat": 1.4}], "heat_capacity_weighted_anharmonic_linewidth_percent_of_frequency": 4.2, "cubic_forces_at_classical_thermal_displacements_percent_of_harmonic": 17, "four_phonon_percent_of_heat_carrying_phonons_scattering": 16, "tunnelling_percent_of_conductivity": 16}, "structure": {"cell": {"a": 12.382, "b": 3.908, "c": 8.47, "beta": 115.01}, "sites": [["Bi", "4i", 0.2035, 0, 0.7234], ["In", "2a", 0, 0, 0], ["S", "4i", 0.1623, 0, 0.3179], ["S", "4i", 0.3749, 0, 0.0549], ["Cl", "2d", 0, 0.5, 0.5]], "relaxed_in": "r²SCAN+rVV10", "starting_structure": "a calculated one from the Materials Project"}, "ground_state": {"method": "r²SCAN+rVV10", "program": "dft", "energy_above_hull_meV_per_atom": 0, "magnetic_order": "none"}, "notes_on_the_results": {"notes": ["The direction of the lowest principal value lies 17° from c.", "The lowest value by direction isn't settled, since much of it is tunnelling between modes, which this method overestimates across weakly bound layers or chains. So only the highest counts as a value.", "The conductivity would be 18% higher without four-phonon scattering, and unchanged in the relaxation-time approximation.", "Our own correction for the longest sound waves, which phono3py's mesh samples poorly, gives 10% of the conductivity.", "The grains' walls are taken to scatter every phonon. The conductivity in grains includes 0.20 W/(m K) of tunnelling, which was calculated again with the walls' scattering added to the modes' widths.", "Tunnelling isn't calculated again for the mean values without four-phonon scattering and with one isotope of each element, but is held at 0.20 W/(m K).", "By the fitted force constants, the lowest optical mode at Γ is 38 cm⁻¹, moving the atoms mostly along b, with 96% of its kinetic energy on Bi; and the lowest mode of the waves that double the cell, at q = (0, 0, 1/2), is 28 cm⁻¹, with 66% of its kinetic energy on Bi, 18% on S and 16% on In. Under 40 cm⁻¹ the fit can be off by tens of cm⁻¹, and can hide a weak instability. A mode can be low because its atoms are heavy, so these shares needn't show which atom is held most loosely.", "At 300 K its phonons are strongly damped. Heat then also shifts their frequencies, which is left out, and can change the value by a third or more.", "A separate calculation of its harmonic spectrum, by frozen waves, found no imaginary mode at its own wavevectors."]}, "run_times": {"this_property": ["Drawing of randomly displaced supercells: 1 s on 4 vCPUs (AMD EPYC).", "r²SCAN+rVV10 single point, 136 runs: from 7 s (32 atoms, 2×2×2 k-mesh) to 17 s (32 atoms, 20 k-points) on 16 vCPUs (AMD EPYC), summing to 24 min.", "r²SCAN+rVV10 single point, 46 runs (24 atoms): from 11 s (2×2×2 k-mesh) to 20 s (12 k-points) on 4 vCPUs (AMD EPYC), summing to 12 min.", "r²SCAN DFPT permittivity and Born charges with their ground state (8 atoms, 108 k-points, further k-points of its own for the field's response): 46 s on 16 vCPUs (AMD EPYC).", "phono3py and FourPhonon, phonon Boltzmann transport with three-phonon scattering and randomly sampled four-phonon processes, after a fit of force constants to given forces (8 atoms, 1,190 three-phonon q-points): 4.3 min on 16 vCPUs (Intel Xeon).", "Together these used 8.6 vCPU-hours."]}}